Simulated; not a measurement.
{"formula": "FeAl2", "space_group": "Pnma", "property": "magnetic ground state among collinear orders", "method": {"name": "r²SCAN", "program": "dft", "known_error": "On metals of V to Ni other than oxides and halides in our tests, it told rightly whether a magnet has a net moment or is an antiferromagnet in 82 of 96, made strong magnets' net moments 14% too large on average, and gave moments to 13 of 22 that have no magnetic order. Its competing phases and elements may have used any of our builds. Put on one zero, their energies agreed within 0.13 meV per atom in nine of ten, but about one magnetic run in fifty ended in another state."}, "notes": ["The moments are spins alone, and a site's is that within a sphere whose radius is about 0.4 of its atom's shortest bond.", "r²SCAN puts the magnetic metals Cr, Fe and Co too low in energy beside many of their compounds, so one that has been made can seem unstable, most of all where that element is among its competing phases.", "Plain r²SCAN's moments in the antiferromagnetic metals that we tested were about right where the measured ones are large, but 1 to 2 μB too high where those are about 2 μB or less. Plain r²SCAN also gives moments, small or large, to many metals that have no magnetic order."], "caution": "Some of these results are doubtful; see the notes after them.", "structure": {"cell": {"a": 4.967, "b": 4.071, "c": 7.838}, "sites": [["Fe", "4c", 0.1651, 0.25, 0.1302], ["Al", "4c", 0.0981, 0.25, 0.8042], ["Al", "4c", 0.1583, 0.25, 0.4529]], "relaxed_in": "r²SCAN", "starting_structure": "a calculated one from the Alexandria database"}, "values": {"magnetic_order": "antiferromagnetic", "kind_of_order_is_decided_in_this_method": true, "net_moment_μB_per_formula_unit": 0.0, "site_moments_μB": {"Fe": [1.79, -1.79]}, "list_of_orders": [{"order": "spins opposed in all of the Fe–Fe pairs at 2.93 Å, half at 3.51 Å, half at 6.21 Å and none at 6.70 Å", "energy_meV_per_magnetic_atom": -13.6}, {"order": "the ground state's order (spins opposed in all of the Fe–Fe pairs at 2.93 Å, half at 3.51 Å, half at 6.21 Å and all at 6.70 Å)", "energy_meV_per_magnetic_atom": -13.0}, {"order": "parallel spins", "energy_meV_per_magnetic_atom": 0}, {"order": "spins opposed in none of the Fe–Fe pairs at 2.93 Å, half at 3.51 Å, half at 6.21 Å and all at 6.70 Å", "energy_meV_per_magnetic_atom": 3.2}]}, "ground_state": {"method": "r²SCAN", "program": "dft", "energy_above_hull_meV_per_atom": 56}, "notes_on_the_results": {"notes": ["By their coarse meshes of k-points, the list's energies can be several meV off.", "The crystal lies 56 meV per atom above another structure of this formula, one built by analogy with a form of RuAl₂, in space group I4/mmm.", "Spins are opposed in all of the Fe–Fe pairs at 3.11 Å and in half at 3.32 Å.", "This is the lowest state found from 19 collinear starts. The list's distances and energies, per Fe, are from rougher runs with fewer k-points, on the structure relaxed from parallel spins. With the two compared states relaxed and with the full k-points, this state lies 72 meV per Fe below parallel spins. The order that is lowest in the list ends 3.9 meV per Fe above this one. The list leaves out further states, from +3.6 up.", "By our own fit to the orders' energies, the couplings compete. So a non-collinear order, which this search leaves out, may be lower.", "In its magnetic order, a distortion strains the crystal by up to 0.3% and shifts atoms by up to 0.03 Å, which is averaged out in the structure that is given."]}}